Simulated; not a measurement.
{"material": "amorphous SiO₂/largely crystalline HfO₂ with an oxide layer of 75% Ge and 25% Y", "family": "dipole layers between amorphous silica and largely crystalline hafnia", "design": {"dopant": "Ge", "codopant": "Y", "share": 25}, "added_cations_1e14_per_cm2": {"Ge": 5.44, "Y": 1.81}, "method": "Learned potentials made this structure. NEP89 quenched the two films, and PET-MAD relaxed them, and then, with every mass set to 25 u, melted the middle of the stack at 5000 K, held it at 3200 K for 4.5 ps, cooled it to 1400 K in 9 ps and then to 100 K, and relaxed it. r²SCAN at 500 eV (PAW, Γ point, dipole correction) then relaxed it for up to 12 steps, towards 0.12 eV/Å. Atoms tagged 0 stayed where the potentials put them, and those tagged 2 moved as one body. The undoped stacks' and crystalline oxides' values were calculated beforehand in the DFT code, with the same PAW files. A threshold shift is the vacuum step of a blank, which is the same stack with a layer of HfO₂, less this stack's.", "check_against_measurements": "This method missed its check: for six elements, differences between mean shifts were 0.32 V off, where 0.25 was allowed and predicting no change gives 0.44. That supports a large change's direction, and not its size. The other quantities are unchecked. No measured shift was compared for Ge. Measured with Y alone, in other stacks: −0.14 V for 0.1 nm of its oxide, and −0.22 V for 0.7 nm (Zheng et al., IEEE Transactions on Electron Devices, 2022).", "limits": "There is no silicon channel, gate metal or fixed charge, and the layer was put at the interface by hand. The potentials have no explicit long-range electrostatics. PET-MAD's energies favour large dipoles more than r²SCAN's do, so it probably exaggerates differences between layers. The slab's free faces can set its gap. The melt's height is fixed by an assumed volume for each oxide, which the added thickness mostly repeats.", "note": "This is one small glass. Its step scatters from glass to glass by 0.6 to 1.2 V, depending on the layer, so only the mean of many is a prediction. A state's shares are as the DFT code divides it among the atoms, and another division would give other shares.", "zero_of_the_shifts": "The blank only adds HfO₂ to HfO₂, which should shift nothing, yet its vacuum step lies 0.26 ± 0.05 V from that of the stack with no layer, for an unknown cause. So the zero of these shifts is unsure by about that much, and those from the blank were mostly more negative than the measured ones. This layer's mean shift is negative from the blank and positive from the stack with no layer, so the calculation doesn't show which way it moves a threshold.", "threshold_shift_of_all_cells_V": {"mean": -0.084, "standard_error": 0.071, "cells": 126, "mean_from_the_stack_with_no_layer": 0.177}, "r2SCAN": {"vacuum_step_hafnia_less_silica_eV": -2.013, "slab_gap_eV": 4.22, "highest_filled_state_shares": {"Si": 0.03, "O": 0.97, "Hf": 0.0, "Ge": 0.0, "Y": 0.0}, "lowest_empty_state_shares": {"Si": 0.02, "O": 0.56, "Hf": 0.21, "Ge": 0.18, "Y": 0.03}, "threshold_shift_V": -0.389, "largest_force_left_eV_per_angstrom": 0.115, "dopants": {"Ge": {"effective_coordination_number": 4.08, "oxygen_bond_angstrom": 1.761, "share_of_its_oxygens_on_Si": 0.38, "share_of_its_oxygens_on_Hf": 0.48}, "Y": {"effective_coordination_number": 5.78, "oxygen_bond_angstrom": 2.28, "share_of_its_oxygens_on_Si": 0.09, "share_of_its_oxygens_on_Hf": 0.82}}, "Si_O_Si_bridges": 42, "oxygens_on_one_Si": 12, "O_O_bonds": 0}, "structure_from_the_learned_potentials": {"cell_angstrom": [10.5, 10.5, 29.0], "elements": "Si O O O O O Si Si Si O O Si O O O O Si O Si O O Si Si O O O Si O O Si O O Si Si O Si O Si O O Si Si Si O O O O O Si O O O O O O O O O Si O O O Si O Si O Si O O O Si O Hf Hf Hf O O O O O O O O O O O O Hf Hf Hf O O Hf Hf Hf O Hf Hf O Hf Hf O O O O O Hf O O O Hf Hf O Hf O O O Hf O Hf O O O O O O O O Hf O O O O O O Hf Hf Hf O Hf O O O O O O O Ge Ge O Ge Y O O O Ge O O Ge Ge O O Y O O O O", "tags": "11100010111010010101100000010100011110001100100101010010101101101001010122221122211221111112112221212121112211112111221221111222221221212221112211111111111111111111111", "positions_angstrom": [[9.282, 4.754, 11.263], [9.01, 5.079, 9.717], [5.389, 0.715, 10.242], [1.648, 9.165, 5.513], [3.771, 7.743, 5.135], [7.476, 1.032, 5.776], [4.457, 3.464, 12.57], [8.667, 5.42, 8.189], [4.688, 8.503, 13.588], [1.727, 8.684, 11.148], [5.11, 4.738, 13.413], [5.131, 8.196, 5.922], [9.538, 9.086, 11.697], [7.151, 5.95, 8.07], [3.136, 3.356, 7.079], [4.806, 7.178, 14.527], [9.757, 3.975, 6.167], [3.754, 4.697, 15.499], [4.71, 3.02, 7.051], [5.414, 3.287, 11.243], [1.987, 4.19, 9.365], [0.182, 9.459, 6.129], [2.316, 7.725, 5.832], [6.136, 0.165, 7.798], [9.752, 8.157, 5.792], [8.655, 4.036, 7.356], [6.038, 0.501, 6.239], [10.323, 0.448, 10.068], [9.465, 2.635, 5.362], [1.913, 4.55, 10.971], [4.958, 1.707, 6.113], [1.26, 6.576, 5.412], [10.224, 6.617, 5.977], [2.906, 7.588, 11.128], [2.381, 0.672, 16.117], [5.727, 2.334, 10.004], [7.489, 4.937, 18.762], [5.891, 5.716, 7.081], [1.317, 1.88, 8.38], [0.708, 3.971, 6.884], [6.714, 0.409, 9.28], [4.962, 5.568, 14.827], [0.189, 0.71, 8.539], [9.818, 6.382, 7.548], [7.379, 1.878, 13.967], [0.458, 9.828, 7.705], [9.933, 0.17, 5.413], [7.273, 1.964, 9.541], [9.016, 1.282, 6.13], [2.955, 3.729, 11.936], [6.062, 6.858, 5.906], [8.481, 0.923, 11.88], [9.345, 1.273, 7.75], [4.539, 5.926, 7.972], [3.722, 7.73, 9.767], [2.402, 7.455, 7.442], [8.885, 6.088, 12.073], [9.585, 5.311, 5.239], [9.028, 10.335, 10.843], [2.32, 6.095, 11.191], [4.741, 8.423, 7.493], [3.959, 7.934, 12.285], [9.395, 6.715, 13.483], [5.104, 2.772, 8.595], [8.488, 2.228, 12.785], [5.697, 9.625, 5.416], [1.774, 3.389, 7.949], [0.363, 4.346, 11.447], [5.662, 4.224, 6.481], [8.406, 7.742, 14.178], [3.788, 7.325, 8.249], [7.845, 9.883, 9.813], [4.34, 4.424, 23.425], [7.84, 9.676, 23.443], [6.09, 1.76, 22.328], [7.84, 0.644, 22.051], [1.924, 4.189, 17.769], [9.616, 9.618, 19.862], [6.092, 8.382, 23.812], [4.341, 3.171, 21.84], [7.844, 8.426, 21.858], [0.918, 9.342, 17.807], [4.225, 9.749, 17.929], [6.088, 5.571, 23.858], [6.087, 0.325, 23.864], [2.535, 4.446, 20.138], [9.656, 5.434, 14.46], [2.63, 0.568, 18.16], [4.343, 8.638, 19.699], [5.978, 6.066, 17.967], [6.071, 7.3, 20.152], [4.34, 0.644, 22.043], [9.258, 6.148, 18.459], [0.956, 3.17, 19.64], [4.34, 9.678, 23.44], [0.84, 0.645, 22.044], [0.84, 4.425, 23.43], [7.988, 3.183, 19.645], [4.342, 8.423, 21.856], [5.9, 0.364, 17.768], [7.839, 4.424, 23.428], [1.231, 3.74, 15.044], [2.59, 0.328, 23.861], [6.156, 1.82, 16.129], [6.142, 2.411, 20.159], [9.736, 7.304, 16.735], [2.592, 7.014, 22.337], [9.587, 3.132, 23.803], [9.609, 2.01, 20.172], [0.938, 1.727, 18.232], [4.253, 3.088, 19.736], [2.785, 5.87, 18.748], [9.593, 8.384, 23.814], [7.662, 8.69, 19.725], [9.877, 4.372, 19.196], [7.864, 2.019, 18.001], [7.841, 5.899, 22.045], [9.589, 1.762, 22.332], [5.974, 9.899, 19.785], [9.592, 7.015, 22.338], [2.592, 5.572, 23.858], [2.665, 7.258, 20.256], [9.33, 7.145, 20.143], [8.909, 3.42, 16.038], [2.616, 1.888, 20.161], [2.591, 3.132, 23.796], [0.836, 3.172, 21.846], [9.591, 0.327, 23.865], [2.59, 1.761, 22.326], [7.84, 3.172, 21.843], [8.888, 0.482, 15.981], [9.59, 5.572, 23.858], [0.842, 5.897, 22.044], [6.074, 5.608, 16.031], [0.84, 8.422, 21.856], [0.846, 8.569, 19.797], [0.84, 9.679, 23.439], [6.091, 7.014, 22.336], [6.089, 3.13, 23.797], [5.612, 0.694, 14.36], [4.619, 4.708, 18.629], [2.138, 6.439, 16.558], [4.342, 5.897, 22.039], [2.59, 8.384, 23.81], [4.288, 7.192, 18.213], [0.848, 6.859, 18.587], [1.146, 10.294, 13.389], [2.156, 4.705, 16.112], [0.594, 8.896, 12.454], [7.573, 7.384, 17.986], [2.112, 10.054, 14.852], [9.621, 0.559, 18.219], [7.727, 9.866, 18.046], [4.303, 1.761, 18.2], [9.873, 2.487, 13.593], [0.922, 7.789, 16.801], [0.387, 7.349, 13.218], [5.973, 9.465, 13.34], [7.921, 1.964, 16.025], [10.027, 3.785, 14.729], [2.5, 9.748, 19.803], [4.513, 2.098, 13.446], [7.986, 8.789, 15.958], [8.336, 3.552, 11.853], [1.398, 8.549, 15.317], [6.065, 9.883, 15.975], [3.789, 9.742, 14.288]]}, "structure_after_r2SCAN": {"cell_angstrom": [10.5, 10.5, 29.0], "elements": "Si O O O O O Si Si Si O O Si O O O O Si O Si O O Si Si O O O Si O O Si O O Si Si O Si O Si O O Si Si Si O O O O O Si O O O O O O O O O Si O O O Si O Si O Si O O O Si O Hf Hf Hf O O O O O O O O O O O O Hf Hf Hf O O Hf Hf Hf O Hf Hf O Hf Hf O O O O O Hf O O O Hf Hf O Hf O O O Hf O Hf O O O O O O O O Hf O O O O O O Hf Hf Hf O Hf O O O O O O O Ge Ge O Ge Y O O O Ge O O Ge Ge O O Y O O O O", "tags": "11100010111010010101100000010100011110001100100101010010101101101001010122221122211221111112112221212121112211112111221221111222221221212221112211111111111111111111111", "positions_angstrom": [[9.256, 4.637, 11.241], [9.005, 5.052, 9.715], [5.39, 0.685, 10.239], [1.648, 9.165, 5.513], [3.771, 7.743, 5.135], [7.476, 1.032, 5.776], [4.423, 3.434, 12.546], [8.667, 5.42, 8.189], [4.665, 8.394, 13.58], [1.809, 8.674, 11.376], [5.079, 4.692, 13.406], [5.131, 8.196, 5.922], [9.551, 8.937, 11.571], [7.151, 5.95, 8.07], [3.136, 3.356, 7.079], [4.723, 7.111, 14.584], [9.757, 3.975, 6.167], [3.613, 4.598, 15.39], [4.71, 3.02, 7.051], [5.404, 3.255, 11.237], [1.974, 4.2, 9.356], [0.182, 9.459, 6.129], [2.316, 7.725, 5.832], [6.136, 0.165, 7.798], [9.752, 8.157, 5.792], [8.655, 4.036, 7.356], [6.038, 0.501, 6.239], [10.305, 0.431, 10.065], [9.465, 2.635, 5.362], [1.876, 4.527, 10.959], [4.958, 1.707, 6.113], [1.26, 6.576, 5.412], [10.224, 6.617, 5.977], [2.92, 7.53, 11.164], [2.319, 0.55, 16.074], [5.721, 2.304, 9.996], [7.321, 4.815, 18.776], [5.891, 5.716, 7.081], [1.317, 1.88, 8.38], [0.708, 3.971, 6.884], [6.716, 0.385, 9.275], [4.863, 5.487, 14.832], [0.189, 0.71, 8.539], [9.818, 6.382, 7.548], [7.273, 1.785, 13.897], [0.458, 9.828, 7.705], [9.933, 0.17, 5.413], [7.27, 1.935, 9.549], [9.016, 1.282, 6.13], [2.936, 3.724, 11.908], [6.062, 6.858, 5.906], [8.434, 0.744, 11.888], [9.345, 1.273, 7.75], [4.539, 5.926, 7.972], [3.651, 7.727, 9.764], [2.402, 7.455, 7.442], [8.827, 5.922, 12.109], [9.585, 5.311, 5.239], [9.028, 10.236, 10.794], [2.224, 6.085, 11.193], [4.741, 8.423, 7.493], [4.081, 7.735, 12.249], [9.29, 6.537, 13.533], [5.104, 2.772, 8.595], [8.421, 2.085, 12.736], [5.697, 9.625, 5.416], [1.774, 3.389, 7.949], [0.339, 4.256, 11.436], [5.662, 4.224, 6.481], [8.23, 7.504, 14.198], [3.788, 7.325, 8.249], [7.842, 9.828, 9.751], [4.125, 4.262, 23.371], [7.625, 9.514, 23.39], [5.874, 1.597, 22.275], [7.625, 0.482, 21.997], [1.972, 3.854, 17.776], [9.417, 9.453, 19.786], [5.876, 8.22, 23.759], [4.126, 3.009, 21.787], [7.628, 8.263, 21.804], [0.763, 9.198, 17.73], [4.05, 9.628, 17.924], [5.872, 5.409, 23.804], [5.871, 0.163, 23.811], [2.293, 4.307, 20.134], [9.651, 5.26, 14.49], [2.447, 0.432, 18.123], [4.128, 8.498, 19.648], [5.794, 5.958, 18.028], [5.867, 7.124, 20.074], [4.125, 0.481, 21.989], [9.09, 6.012, 18.385], [0.746, 2.994, 19.585], [4.124, 9.516, 23.386], [0.624, 0.483, 21.99], [0.624, 4.263, 23.377], [7.781, 3.03, 19.585], [4.127, 8.261, 21.803], [5.712, 0.268, 17.76], [7.623, 4.261, 23.375], [1.125, 3.434, 15.092], [2.374, 0.166, 23.807], [5.989, 1.744, 16.055], [5.934, 2.248, 20.091], [9.596, 7.226, 16.666], [2.376, 6.852, 22.284], [9.371, 2.97, 23.75], [9.399, 1.869, 20.12], [0.727, 1.54, 18.185], [4.033, 2.95, 19.685], [2.582, 5.706, 18.725], [9.378, 8.222, 23.76], [7.476, 8.539, 19.669], [9.723, 4.202, 19.017], [7.664, 1.873, 17.943], [7.625, 5.737, 21.991], [9.374, 1.6, 22.279], [5.785, 9.733, 19.775], [9.376, 6.853, 22.285], [2.376, 5.41, 23.804], [2.464, 7.115, 20.216], [9.12, 6.966, 20.096], [8.787, 3.247, 15.996], [2.411, 1.73, 20.106], [2.376, 2.97, 23.742], [0.62, 3.01, 21.793], [9.376, 0.165, 23.811], [2.375, 1.599, 22.273], [7.624, 3.01, 21.79], [8.662, 0.315, 15.917], [9.374, 5.41, 23.805], [0.626, 5.734, 21.991], [5.914, 5.49, 16.082], [0.625, 8.26, 21.803], [0.66, 8.427, 19.744], [0.624, 9.516, 23.386], [5.875, 6.852, 22.283], [5.873, 2.968, 23.744], [5.48, 0.623, 14.312], [4.457, 4.613, 18.701], [1.842, 6.1, 16.621], [4.126, 5.735, 21.986], [2.375, 8.222, 23.757], [4.058, 7.055, 18.162], [0.651, 6.726, 18.571], [0.878, 10.116, 13.573], [2.078, 4.413, 16.118], [0.501, 8.762, 12.506], [7.412, 7.252, 17.93], [2.064, 9.881, 14.855], [9.416, 0.387, 18.133], [7.512, 9.724, 18.004], [4.12, 1.643, 18.146], [9.801, 2.319, 13.557], [0.802, 7.628, 16.739], [0.25, 7.259, 13.325], [5.972, 9.344, 13.42], [7.754, 1.83, 15.963], [9.944, 3.589, 14.718], [2.297, 9.608, 19.77], [4.43, 2.054, 13.396], [7.711, 8.633, 15.899], [8.329, 3.397, 11.781], [1.706, 8.267, 15.393], [5.828, 9.819, 15.977], [3.688, 9.665, 14.112]]}, "run_times": ["melt and quench of 2 cells with the learned potential PET-MAD, 64 runs (167 atoms): 2,322 to 6,673 s each on 4 vCPUs (AMD EPYC, Intel Xeon).", "r²SCAN relaxation, 127 runs (167 atoms): 107 to 737 s each on 16 vCPUs (AMD EPYC, Intel Xeon).", "HSE06 single point, 4 runs (167 atoms): 471 to 529 s each on 16 vCPUs (AMD EPYC)."]}